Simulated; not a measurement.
{"subject": "CdTe with Cl on 6.25% of the Te sites (9.0×10²⁰ cm⁻³)", "series": ["Dopants on 6.25% of the Te sites of CdTe (9.0×10²⁰ cm⁻³)", "Cl on Te in CdTe"], "host": {"name": "CdTe", "space_group": "F-43m", "conventional_vectors_ang": {"a": [6.517, 0.0, 0.0], "b": [0.0, 6.517, 0.0], "c": [0.0, 0.0, 6.517]}, "about": "Its lattice was relaxed beforehand in our DFT code, with r²SCAN+rVV10.", "conduction_edge_at": "Γ", "valence_edge_at": "Γ"}, "cell": {"about": "One neutral dopant in a periodic cell with the undoped lattice, so the dopants form an ordered array, all of them substitutional, with no pairs, clusters or compensating defects. It doesn't show whether so much can be dissolved, or how much of it would be active in a real sample. In particular, one neutral dopant can't form a negative DX centre by taking another's electron.", "formula": "Cd16Te15Cl", "nearest_dopants_apart_ang": 11.3, "vectors_ang": [[-6.517, 6.517, 6.517], [6.517, -6.517, 6.517], [6.517, 6.517, -6.517]]}, "structure": {"method": "r²SCAN in VASP 6.6.1 (our patched build), on a k-mesh of 3×3×3, through Γ, with our own optimiser. PBEsol first relaxed 6 starts with no symmetry in a cell of 64 atoms: the dopant on its site, with its neighbours moved out or in, with a bond broken in either of two ways, and shaken. r²SCAN then relaxed the lowest few there, each with the symmetry that it nearly had, and the best once more with no symmetry and a bond stretched. The lowest, and up to three others that might be lower at this concentration, were then relaxed in this cell. A form with less symmetry is taken only if it's lower by about 0.03 eV. In r²SCAN, a dopant whose valence differs from the replaced atom's began with a moment, and unless one is given lost it, or was lower without it. A hybrid's own relaxation, which wasn't run, might trap a carrier that this leaves free.", "site": "Te site, beside 4 Cd", "point_group": "-43m", "keeps_the_site's_symmetry": true, "dopant's_move_ang": 0.0, "bonds_ang": ["Cd 2.805", "Cd 2.805", "Cd 2.805", "Cd 2.805"], "the_replaced_atom's_bonds_ang": ["Cd 2.822", "Cd 2.822", "Cd 2.822", "Cd 2.822"], "atoms_near_the_dopant_ang": ["Cl 0.000 0.000 0.000", "Cd -1.619 1.619 1.619", "Cd -1.619 -1.619 -1.619", "Cd 1.619 -1.619 1.619", "Cd 1.619 1.619 -1.619"]}, "lattice_strain": {"method": "r²SCAN in VASP 6.6.1 (our patched build): the doped cell's stress, less the undoped cell's and corrected for the plane waves' cutoff and the forces left on its atoms, over the host's stiffness. This is the strain that would free the cell, to first order, averaged over the dopant's orientations. It includes the free carriers' own effect. The bands below are at the undoped lattice, and the gap's further change is the undoped host's under this strain, in r²SCAN.", "known_error": "Against measured lattices, for 17 dopants in Si, Ge, diamond, GaAs, GaSb and two oxides, the median error in the strain over the dopants' density was 0.25 Å³, or 9%, with every sign right, which passed our check. In those oxides, Nb's in SrTiO₃ was 1% too large, and Sn's in In₂O₃ 37% too small. It has no layered host. ", "mean_linear_strain_percent": 0.014, "linear_strain_over_the_dopants'_density_ang3": 0.15, "gap's_further_change_eV": -0.001}, "bands": {"method": "Each method is a self-consistent run in VASP 6.6.1 (our patched build) on the structure above, with a Gaussian smearing of 0.08 eV and no spin–orbit coupling. Our own script unfolds its orbitals by projecting them on the host's Bloch states. A doped cell's band edge is where most of the weight of the host's edge state has gone, so the dopant's own states may lie in the gap beyond it. Where the dopant splits degenerate states, an edge or valley is the mean of those that fold onto one k-point of the cell. Changes are from the same cell with no dopant, and an edge's own shift is against the mean potential at the cores of the host's atoms beyond the dopant's neighbours. A share on an atom is that of the weight within all the atoms' spheres. Carriers count as free where over half of their orbital (or 35%, if that gives a whole number of them) lies on the host's few states nearest the edge, or nearly all on its nearest dozen, and the edge itself holds some. Two filled orbitals that share one such state evenly count as one. The plane waves reach 330 eV, with the PAW files Cd_GW, Cl_GW and Te_GW. The undoped host's Fermi surface for that many carriers comes from fine k-meshes of its primitive cell, in the same method, at 0 K, and gives the rigid bands' values. The unfolded band's shift and slope at 4 pairs of k-points then give the values with the dopant, and those with the same carriers in a uniform background in its place. Those points lie away from the array's Bragg planes, on HSE06's surface for the nearest of 0.5, 1, 2 or 3 carriers in the cell. An ordered array also slows an orbital just by mixing in the host's states that it folds nearby, as a random alloy wouldn't. So the slope is divided by that which the same mixture of up to 14 of the nearest would have in the rigid bands. The Fermi level and the edges keep the array's repulsion between those states, except among nearly level ones, whose mean is taken. The optical mass is ne²/ε₀ωp², with ωp unscreened, so a measured plasma edge lies lower by about √ε∞. It has no enhancement by phonons. None of these functionals has the carriers' dynamical screening, which narrows a real doped crystal's gap, and only the hybrid has part of their exchange. The absorption edge is the lowest vertical transition that the carriers don't block, whether or not it's allowed, with no excitons or band tails. The band that holds no carriers is taken to shift as its edge does. The array folds host states near the conduction edge onto each other, and the dopant's self-consistent potential mixes them. The scattering potential is the root-mean-square matrix element between those that first become nearly level, about 1.06 eV from the edge and 0.96 Å⁻¹ apart, times the cell's volume. Where a second band is nearly level at the same wavevector, the mean includes the element with it too, which may be zero by symmetry. In the Born approximation the rate of scattering between them goes as its square. It isn't a mobility, and says nothing of scattering between other states. It's left out where the dopant mixes them strongly with further levels.", "known_error": "The masses missed our check against measured plasma energies: for 10 pairs of host and dopant, HSE06's median error was 32%, and the meta-GGAs' 19 to 34%. In HSE06, Mo in In₂O₃ got no mass, and counts as a miss. P in Ge was within 1%, Sn in In₂O₃ about 10% too light, C in GaAs 45% too heavy, and Nb in SrTiO₃ 65% too light. Two labs' masses for Al in ZnO themselves differ by a factor of 1.8. The rise of the absorption edge, or of the Fermi level over the valence edge, missed our check: for 10 donors in oxides and GaN, HSE06's was always above the measured one, by a median of 0.24 eV, or 82%, and the meta-GGAs' by 0.23 to 0.29 eV. It had the right order in 39 of the 41 pairs of one lab's samples that differ by over 0.05 eV. The gap's narrowing by carriers missed our check: for Si in β-Ga₂O₃ and Zn in GaAs, HSE06 gave only about 12% of that inferred from measurements, and the meta-GGAs about 5%. In our tests on F in ZnO and Al in Si, a cutoff of 620 eV with finer grids moved the meta-GGAs' change of gap, Fermi level and mass by at most 1%. For Al in 54 atoms of Si, a finer k-mesh moved HSE06's by 3%, 1% and under 1%. The array's shape matters. For 147 dopants in two shapes of cell, scaled to one concentration, r²SCAN's change of gap differed by a median of 0.012 eV (28% of it), and for one in ten by over 0.04 eV, or more than its own size. Between two shapes of cell, for 120 donors and acceptors in r²SCAN, the dopant's effect on the Fermi level differed by a median of 0.006 eV (2% of its depth), and for one in ten by over 0.04 eV (9%). Its effect on the mass differed by under 4% of the mass for nine in ten. ", "HSE06, a screened hybrid": {"k_mesh": "2×2×2, shifted off Γ", "spin": "It was run without spin.", "outcome": "Each dopant gives 1 free electron to the host's conduction band, or 9.0×10²⁰ cm⁻³.", "undoped_gap_eV": 1.541, "gap_change_eV": -0.181, "conduction_edge": {"shift_eV": -0.304, "weight_kept_percent": 93, "on_the_dopant_percent": 2.3}, "valence_edge": {"shift_eV": -0.123, "weight_kept_percent": 91, "on_the_dopant_percent": 0.7}, "free_electrons": {"with_the_dopant": {"fermi_level_above_the_conduction_edge_eV": 1.169, "fermi_level_above_the_valence_edge_eV": 2.53, "absorption_edge's_rise_eV": 1.106, "optical_mass_in_electron_masses": 0.37, "unscreened_plasma_energy_eV": 1.83}, "undoped_in_a_uniform_background": {"gap_change_eV": -0.076, "fermi_level_above_the_conduction_edge_eV": 1.227, "absorption_edge's_rise_eV": 1.269, "optical_mass_in_electron_masses": 0.353, "unscreened_plasma_energy_eV": 1.88}, "undoped_with_rigid_bands": {"fermi_level_above_the_conduction_edge_eV": 1.191, "absorption_edge's_rise_eV": 1.308, "optical_mass_in_electron_masses": 0.358, "unscreened_plasma_energy_eV": 1.87, "states_at_the_fermi_level_per_eV_cm3": 4.8e+21}}, "band_at_the_fermi_surface": {"slope_over_the_undoped_band's": 0.97, "at_each_pair_of_k_points": [0.84, 0.89, 1.02, 1.01], "with_only_the_seven_nearest_put_down_to_the_array": 0.93, "with_the_array's_own_slowing": 0.7, "weight_kept_percent": 62, "on_the_dopant_percent": 4.6, "mostly_in_its_shell": "s", "on_the_replaced_atom_when_undoped_percent": 2.9}, "scattering_potential_for_electrons_eV_ang3": 110.0, "notes": ["The dopant's effect on the Fermi level's depth is uncertain, as another method's note shows.", "The mass with the dopant is rough, and may change much with the cell, since the band keeps only 62% of its weight at the sampled k-points."]}, "r²SCAN, a meta-GGA": {"k_mesh": "6×6×6, shifted off Γ", "spin": "It was run without spin.", "outcome": "Each dopant gives 1 free electron to the host's conduction band, or 9.0×10²⁰ cm⁻³.", "undoped_gap_eV": 1.208, "gap_change_eV": -0.143, "conduction_edge": {"shift_eV": -0.263, "weight_kept_percent": 93, "on_the_dopant_percent": 2.2}, "valence_edge": {"shift_eV": -0.12, "weight_kept_percent": 90, "on_the_dopant_percent": 0.7}, "free_electrons": {"with_the_dopant": {"fermi_level_above_the_conduction_edge_eV": 1.103, "fermi_level_above_the_valence_edge_eV": 2.167, "absorption_edge's_rise_eV": 1.068, "optical_mass_in_electron_masses": 0.381, "unscreened_plasma_energy_eV": 1.81}, "undoped_in_a_uniform_background": {"gap_change_eV": -0.02, "fermi_level_above_the_conduction_edge_eV": 1.143, "absorption_edge's_rise_eV": 1.232, "optical_mass_in_electron_masses": 0.366, "unscreened_plasma_energy_eV": 1.84}, "undoped_with_rigid_bands": {"fermi_level_above_the_conduction_edge_eV": 1.141, "absorption_edge's_rise_eV": 1.249, "optical_mass_in_electron_masses": 0.367, "unscreened_plasma_energy_eV": 1.84, "states_at_the_fermi_level_per_eV_cm3": 5.1e+21}, "rigid_bands'_change_with_spin_orbit_coupling": {"fermi_level's_depth_eV": -0.003, "optical_mass_percent": 1}}, "band_at_the_fermi_surface": {"slope_over_the_undoped_band's": 0.96, "at_each_pair_of_k_points": [0.86, 0.9, 1.01, 1.0], "with_only_the_seven_nearest_put_down_to_the_array": 0.92, "with_the_array's_own_slowing": 0.71, "weight_kept_percent": 64, "on_the_dopant_percent": 4.3, "mostly_in_its_shell": "s", "on_the_replaced_atom_when_undoped_percent": 2.8}, "scattering_potential_for_electrons_eV_ang3": 100.0, "notes": ["The dopant's effect on the Fermi level's depth is uncertain. Against the uniform background it's -0.04 eV by the sampled k-points, but -0.09 eV by the two cells' own k-meshes, of a depth of 1.10 eV.", "The mass with the dopant is rough, and may change much with the cell, since the band keeps only 64% of its weight at the sampled k-points."]}, "TASK, a meta-GGA made for band gaps": {"k_mesh": "6×6×6, shifted off Γ", "spin": "It was run without spin.", "outcome": "Each dopant gives 1 free electron to the host's conduction band, or 9.0×10²⁰ cm⁻³.", "undoped_gap_eV": 1.981, "gap_change_eV": -0.154, "conduction_edge": {"shift_eV": -0.278, "weight_kept_percent": 94, "on_the_dopant_percent": 2.0}, "valence_edge": {"shift_eV": -0.123, "weight_kept_percent": 90, "on_the_dopant_percent": 0.6}, "free_electrons": {"with_the_dopant": {"fermi_level_above_the_conduction_edge_eV": 1.01, "fermi_level_above_the_valence_edge_eV": 2.837, "absorption_edge's_rise_eV": 0.975, "optical_mass_in_electron_masses": 0.426, "unscreened_plasma_energy_eV": 1.71}, "undoped_in_a_uniform_background": {"gap_change_eV": -0.057, "fermi_level_above_the_conduction_edge_eV": 1.04, "absorption_edge's_rise_eV": 1.101, "optical_mass_in_electron_masses": 0.415, "unscreened_plasma_energy_eV": 1.73}, "undoped_with_rigid_bands": {"fermi_level_above_the_conduction_edge_eV": 1.025, "absorption_edge's_rise_eV": 1.144, "optical_mass_in_electron_masses": 0.419, "unscreened_plasma_energy_eV": 1.72, "states_at_the_fermi_level_per_eV_cm3": 5.3e+21}}, "band_at_the_fermi_surface": {"slope_over_the_undoped_band's": 0.98, "at_each_pair_of_k_points": [0.86, 0.9, 1.04, 1.03], "with_only_the_seven_nearest_put_down_to_the_array": 0.95, "with_the_array's_own_slowing": 0.75, "weight_kept_percent": 68, "on_the_dopant_percent": 3.7, "mostly_in_its_shell": "s", "on_the_replaced_atom_when_undoped_percent": 2.7}, "scattering_potential_for_electrons_eV_ang3": 88.0, "notes": ["The dopant's effect on the Fermi level's depth is uncertain. Against the uniform background it's -0.03 eV by the sampled k-points, but -0.08 eV by the two cells' own k-meshes, of a depth of 1.01 eV.", "The mass with the dopant is rough, and may change much with the cell, since the band keeps only 68% of its weight at the sampled k-points."]}, "LAK, a meta-GGA made for gaps and bonding": {"k_mesh": "6×6×6, shifted off Γ", "spin": "It was run without spin.", "outcome": "Each dopant gives 1 free electron to the host's conduction band, or 9.0×10²⁰ cm⁻³.", "undoped_gap_eV": 1.411, "gap_change_eV": -0.165, "conduction_edge": {"shift_eV": -0.281, "weight_kept_percent": 92, "on_the_dopant_percent": 2.4}, "valence_edge": {"shift_eV": -0.116, "weight_kept_percent": 90, "on_the_dopant_percent": 0.7}, "free_electrons": {"with_the_dopant": {"fermi_level_above_the_conduction_edge_eV": 1.043, "fermi_level_above_the_valence_edge_eV": 2.289, "absorption_edge's_rise_eV": 0.985, "optical_mass_in_electron_masses": 0.377, "unscreened_plasma_energy_eV": 1.82}, "undoped_in_a_uniform_background": {"gap_change_eV": -0.008, "fermi_level_above_the_conduction_edge_eV": 1.094, "absorption_edge's_rise_eV": 1.194, "optical_mass_in_electron_masses": 0.362, "unscreened_plasma_energy_eV": 1.85}, "undoped_with_rigid_bands": {"fermi_level_above_the_conduction_edge_eV": 1.097, "absorption_edge's_rise_eV": 1.205, "optical_mass_in_electron_masses": 0.362, "unscreened_plasma_energy_eV": 1.86, "states_at_the_fermi_level_per_eV_cm3": 5e+21}}, "band_at_the_fermi_surface": {"slope_over_the_undoped_band's": 0.96, "at_each_pair_of_k_points": [0.85, 0.89, 1.01, 1.0], "with_only_the_seven_nearest_put_down_to_the_array": 0.91, "with_the_array's_own_slowing": 0.65, "weight_kept_percent": 58, "on_the_dopant_percent": 4.6, "mostly_in_its_shell": "s", "on_the_replaced_atom_when_undoped_percent": 2.8}, "scattering_potential_for_electrons_eV_ang3": 110.0, "notes": ["The dopant's effect on the Fermi level's depth is uncertain. Against the uniform background it's -0.05 eV by the sampled k-points, but -0.10 eV by the two cells' own k-meshes, of a depth of 1.04 eV.", "The mass with the dopant is rough, and may change much with the cell, since the band keeps only 58% of its weight at the sampled k-points."]}, "agreement": "The methods agree on the number of free carriers. At the undoped lattice the gap narrows in HSE06, r²SCAN, TASK and LAK. Against the rigid bands', the optical mass changes by no more than 8% in HSE06, r²SCAN, TASK and LAK."}, "run_times": ["PBEsol relaxation of a doped cell in VASP, 6 runs (64 atoms): 467 to 1,263 s each on 8 vCPUs (AMD EPYC).", "r²SCAN relaxation of a doped cell in VASP, 2 runs (64 atoms): 706 to 4,637 s each on 32 vCPUs (AMD EPYC).", "r²SCAN relaxation of a doped cell in VASP (32 atoms): 468 s on 8 vCPUs (AMD EPYC).", "r²SCAN bands of the doped cell in VASP (32 atoms): 468 s on 16 vCPUs (AMD EPYC).", "r²SCAN stress of the doped cell in VASP (32 atoms): 735 s on 16 vCPUs (AMD EPYC).", "r²SCAN stress of the undoped cell in VASP (32 atoms): 718 s on 16 vCPUs (AMD EPYC).", "r²SCAN bands of the undoped cell in VASP (32 atoms): 738 s on 16 vCPUs (AMD EPYC).", "r²SCAN bands of the undoped cell with carriers in a uniform background in VASP (32 atoms): 823 s on 16 vCPUs (AMD EPYC).", "TASK bands of the doped cell in VASP (32 atoms): 804 s on 16 vCPUs (AMD EPYC).", "TASK bands of the undoped cell in VASP (32 atoms): 652 s on 16 vCPUs (Intel Xeon).", "TASK bands of the undoped cell with carriers in a uniform background in VASP (32 atoms): 495 s on 16 vCPUs (AMD EPYC).", "LAK bands of the doped cell in VASP (32 atoms): 622 s on 16 vCPUs (AMD EPYC).", "LAK bands of the undoped cell in VASP (32 atoms): 351 s on 32 vCPUs (AMD EPYC).", "LAK bands of the undoped cell with carriers in a uniform background in VASP (32 atoms): 415 s on 32 vCPUs (AMD EPYC).", "HSE06 bands of the doped cell in VASP (32 atoms): 1,573 s on 32 vCPUs (Intel Xeon).", "HSE06 bands of the undoped cell in VASP (32 atoms): 2,618 s on 32 vCPUs (Intel Xeon).", "HSE06 bands of the undoped cell with carriers in a uniform background in VASP (32 atoms): 1,196 s on 32 vCPUs (AMD EPYC)."]}